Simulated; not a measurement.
{"formula": "Na3PtSc3O8", "space_group": "R-3m", "property": "orbital make-up of the electronic states", "method": {"name": "r²SCAN, with Löwdin's projections of the states", "program": "our DFT code", "known_error": "In our tests on 61 crystals, our DFT code and VASP agreed within 0.05 eV on a centre and 1 point on a share nine times in ten, but another choice of orbitals often changes a share by 10 to 60% of itself, and typically moves a centre by 0.1 eV, or by 0.3 for an early metal's d and 0.7 for a metal's p."}, "notes": ["Our DFT code projects the states on free atoms' orbitals, made orthogonal by Löwdin's method, and our own script averages over energy, so counts and shares are approximate.", "A shell's centre is the mean energy of the middle 80% of its filled states, over all its element's atoms, and its marks are the means around their 10% and 90% points. Its count includes its share of the bonds, so a formally empty shell has one too.", "What a shell has below the lowest energy that is counted, as in the 2s bands of N, O and F, is left out, so its count can be short.", "Energies are from the valence-band top, and states are counted down to −12 eV. A shell may have gaps between its marks, so its centre is a mean and needn't be a level. Weight in a distant band can pull a mark far out, and the centre too.", "The shares of the highest filled and the lowest empty state are means over any states that are degenerate with them. Those within 0.3 eV can differ, since a flatter band nearby can outweigh that state.", "The rest of the states lies in shells that aren't named, such as most elements' outer s, or in no orbital, as between the atoms. Most metals' empty p shells aren't projected on, so their neighbours' counts and shares take in part of that weight.", "The d shell of Sc is wide enough to take in part of the neighbours' states, so its weight in the filled states can be too high.", "These states are calculated without spin–orbit coupling, which would split Pt 5d.", "The remaining notes are on the crystal's structure and ground state.", "In our tests on compounds of Rh, Ir, Pd, Pt or Au with oxygen or a halogen, the gap in r²SCAN was typically 30 to 50% narrower than HSE06's, which may itself be too wide.", "With spin–orbit coupling a gap in r²SCAN is usually too narrow, so it needn't be nearer the real one than the gap without."], "structure": {"cell": {"a": 6.255, "c": 16.279}, "sites": [["Na", "9d", 0.5, 0, 0.5], ["Pt", "3a", 0, 0, 0], ["Sc", "9e", 0.5, 0, 0], ["O", "6c", 0, 0, 0.2666], ["O", "18h", 0.1613, 0.8387, 0.0666]], "relaxed_in": "r²SCAN", "starting_structure": "a calculated one from the Alexandria database"}, "values": {"filled_shells": {"Pt 5d": {"electrons_per_atom": 7.7, "centre_eV": -3.45, "lower_mark_eV": -5.4, "upper_mark_eV": -0.2}, "Sc 3d": {"electrons_per_atom": 1.2, "centre_eV": -3.12, "lower_mark_eV": -4.9, "upper_mark_eV": -1.8}, "O 2p": {"electrons_per_atom": 5.0, "centre_eV": -2.68, "lower_mark_eV": -4.9, "upper_mark_eV": -1.0}}, "shares_within_0.3_eV_of_the_valence_band_top_percent": {"O 2p": 55, "Pt 5d": 41, "Sc 3d": 2, "the rest": 3}, "shares_within_0.3_eV_of_the_conduction_band_bottom_percent": {"Pt 5d": 44, "O 2p": 35, "Sc 3d": 9, "the rest": 11}, "shares_of_the_highest_filled_state_percent": {"O 2p": 60, "Pt 5d": 38, "Sc 3d": 1, "the rest": 2}, "shares_of_the_lowest_empty_state_percent": {"Pt 5d": 45, "O 2p": 32, "Sc 3d": 10, "the rest": 14}}, "ground_state": {"method": "r²SCAN", "program": "our DFT code", "energy_above_hull_meV_per_atom": 16, "magnetic_order": "none"}, "run_times": {"this_property": ["Our DFT code, r²SCAN single point with density of states (15 atoms, 5×5×5 k-mesh, 11×11×11 k-mesh for the density of states): 21 s on 16 vCPUs (Intel Xeon)."]}}